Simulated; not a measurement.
{"material": "amorphous La₂Si₂O₇ on monolayer WSe₂", "family": "amorphous insulators on monolayer channels", "design": {"channel": "WSe2", "host": "Si", "guest": "La", "share": 0.5, "nitrogen": 0}, "what": "one periodic stack of amorphous La₂Si₂O₇ and monolayer WSe₂, with two interfaces", "formula": "La22W12H8O81Se24Si22", "method": "A stack is periodic, with one perfect trigonal prismatic sheet of 12 formula units between the two faces of a film of the insulator. The film was melted and quenched alone by the learned potential PET-MAD, with every mass set to 25 u, and four hydrogens on each face, which extra anions balance (two H₂O in an oxide). Restraints kept it within 21 Å, the anions apart, and each hydrogen on an anion near its face. That potential, with D3's dispersion, laid the sheet on the film and set the stack's height. Then r²SCAN+rVV10 relaxed its atoms for up to about eight steps at Γ, and r²SCAN at one other k-point lined up the sheet and the film's middle by the potentials at their atoms. The insulator's edges are medians over 6 cells of the glass alone, which PET-MAD quenched and r²SCAN relaxed. They are from PBE0 with 1/ε∞ of exact exchange, in one snapshot of PET-MAD's zero-point and 300 K vibrations. The sheet is cut from the 2H crystal, as r²SCAN+rVV10 relaxes that. Its edges are the free sheet's in HSE06, each moved as spin–orbit coupling moves r²SCAN's. The code is our DFT code, but for the crystal, the spin–orbit shifts and the glass's ε∞, which are VASP's.", "check_against_measurements": {"summary": "This method failed its check, against 20 barriers for holes by photoemission on MoS₂ and WS₂ of one or more layers. A change of insulator was 1.31 eV off (root mean square), where 0.5 was allowed and predicting no change gives 1.28. The values were 1.0 eV off, and the worst, one each of TiO₂ and ZnO, 2.5 eV. Three changes of channel on silica were 0.95 eV off, against 0.57. Six conduction edges by internal photoemission were from 0.4 eV too low to 1.4 eV too high. These figures are from before hydrogen was tethered to the anions in the melt. The channel's gap, which the barrier for electrons subtracts, is unchecked, as are the density, the permittivity and the bonds.", "properties": {}}, "caveats": ["The barriers rest on the dipoles of the film's faces, which the potential and the assumed amount of hydrogen set, and the standard errors leave that out. The potential feels no long-range field, and nothing keeps a film unpolarised. So a stack's barriers are for the film's middle, between faces whose own can differ by 2 eV. An insulator that is grown on a sheet may meet it quite differently, and its screening of the sheet's gap isn't included.", "A stack has a gap if r²SCAN gives it over 0.3 eV at its one k-point. The others are averaged in, and the mean is unsound if they are the majority.", "By our own rule, a cell is partly crystallised if its cations' strongest Bragg peak is over half a perfect crystal's. Glassy ones have 0.15 to 0.4 of it, and some lie between.", "The hybrid's gaps of these glasses can miss those of real films by about 2 eV either way. Silica's is 9.9 eV against a measured 8.9 (Afanas'ev and Stesmans, 2000).", "The quick quench leaves defects in some films, such as molecules of water, or silicon with under four anions."], "against_photoemission": "This very pair wasn't compared. In the check's SiO₂ on multilayer WSe₂, the insulator's conduction edge over the channel's valence edge is 0.41 eV below one group's measured value. This design may miss by another amount.", "this_stack": {"electron_barrier_ev": 1.901, "hole_barrier_ev": 3.093, "r2scan_gap_at_one_k_point_ev": 2.271}, "mean_of_all_stacks": {"electron_barrier_ev": 2.345, "hole_barrier_ev": 2.643, "percent_with_a_gap": 100.0}, "partly_crystallised": false, "strongest_bragg_peak_of_the_cations": 0.214, "closest_pair_across_without_hydrogen": {"atoms": "Se–O", "angstrom": 2.97}, "hydrogens_on_no_anion": 0, "oxygens_with_two_or_more_hydrogens": 2, "silicons_with_under_four_anions": 0, "quench_ps": 15.0, "structure_from_learned_potential": {"lattice_angstrom": [[11.424, 0.0, 0.0], [-5.712, 9.894, 0.0], [0.0, 0.0, 26.4]], "sites_fractional": [["W", 0.1607, 0.6548, 0.0537], ["Se", 0.8268, 0.3167, 0.9901], ["Se", 0.8244, 0.3192, 0.1168], ["W", 0.3264, 0.9852, 0.0529], ["Se", 0.9941, 0.652, 0.9894], ["Se", 0.9914, 0.6509, 0.1142], ["W", 0.1603, 0.1517, 0.053], ["Se", 0.8262, 0.8194, 0.99], ["Se", 0.8266, 0.8177, 0.1156], ["W", 0.3285, 0.4857, 0.0544], ["Se", 0.993, 0.1525, 0.9906], ["Se", 0.9933, 0.1503, 0.1161], ["W", 0.4927, 0.8189, 0.0535], ["Se", 0.1581, 0.4843, 0.9948], ["Se", 0.1597, 0.486, 0.117], ["W", 0.4936, 0.319, 0.0524], ["Se", 0.1603, 0.9859, 0.9896], ["Se", 0.1593, 0.9844, 0.1158], ["W", 0.6593, 0.652, 0.0526], ["Se", 0.326, 0.3197, 0.99], ["Se", 0.3276, 0.3177, 0.1163], ["W", 0.8258, 0.9851, 0.0533], ["Se", 0.4916, 0.6517, 0.9903], ["Se", 0.495, 0.6531, 0.1166], ["W", 0.6595, 0.1518, 0.0534], ["Se", 0.3267, 0.8187, 0.99], ["Se", 0.3268, 0.8201, 0.1168], ["W", 0.8258, 0.484, 0.0521], ["Se", 0.4934, 0.1516, 0.9899], ["Se", 0.4925, 0.1526, 0.1159], ["W", 0.9935, 0.8191, 0.0523], ["Se", 0.6602, 0.4858, 0.9888], ["Se", 0.6602, 0.4858, 0.1152], ["W", 0.99, 0.3162, 0.0547], ["Se", 0.6594, 0.9852, 0.9904], ["Se", 0.6596, 0.9852, 0.1166], ["Si", 0.6462, 0.6019, 0.4338], ["Si", 0.7377, 0.4012, 0.5667], ["La", 0.7691, 0.5773, 0.8257], ["Si", 0.9875, 0.9823, 0.6528], ["O", 0.9903, 0.2504, 0.4153], ["O", 0.6962, 0.9914, 0.3839], ["O", 0.2508, 0.4842, 0.7798], ["O", 0.6562, 0.1559, 0.3219], ["La", 0.1038, 0.5242, 0.6027], ["La", 0.2697, 0.9689, 0.6106], ["La", 0.061, 0.0388, 0.8008], ["O", 0.203, 0.5068, 0.4246], ["O", 0.2415, 0.2359, 0.7651], ["La", 0.4741, 0.3352, 0.7499], ["O", 0.4828, 0.702, 0.3045], ["O", 0.3727, 0.4556, 0.2619], ["O", 0.2026, 0.7223, 0.39], ["Si", 0.5179, 0.7499, 0.5966], ["Si", 0.6647, 0.9582, 0.5141], ["O", 0.8554, 0.3969, 0.3713], ["O", 0.7858, 0.936, 0.4964], ["O", 0.6682, 0.3444, 0.5119], ["O", 0.2117, 0.4903, 0.8833], ["Si", 0.1628, 0.6238, 0.4382], ["O", 0.8532, 0.7354, 0.2981], ["O", 0.5751, 0.7584, 0.8143], ["O", 0.4539, 0.9516, 0.3754], ["O", 0.3754, 0.7014, 0.567], ["O", 0.1541, 0.7446, 0.6449], ["O", 0.67, 0.6219, 0.4964], ["Si", 0.0304, 0.7366, 0.6779], ["O", 0.7383, 0.1843, 0.8304], ["O", 0.0349, 0.4485, 0.6812], ["O", 0.2837, 0.1023, 0.5337], ["O", 0.521, 0.0403, 0.6471], ["Si", 0.5082, 0.5902, 0.28], ["O", 0.9733, 0.7168, 0.2159], ["Si", 0.7194, 0.5966, 0.2786], ["O", 0.1339, 0.3849, 0.3039], ["O", 0.1972, 0.1987, 0.2752], ["O", 0.7522, 0.4776, 0.2784], ["O", 0.1911, 0.9342, 0.7848], ["O", 0.972, 0.0712, 0.3293], ["O", 0.031, 0.6992, 0.737], ["La", 0.2415, 0.9508, 0.3691], ["O", 0.4404, 0.4081, 0.5351], ["O", 0.686, 0.7472, 0.4107], ["O", 0.0928, 0.8467, 0.5382], ["O", 0.8335, 0.8759, 0.6326], ["Si", 0.0358, 0.0865, 0.2741], ["O", 0.6313, 0.6313, 0.2374], ["Si", 0.3799, 0.8, 0.52], ["La", 0.484, 0.1388, 0.4878], ["O", 0.8084, 0.0104, 0.8026], ["O", 0.6347, 0.1815, 0.4174], ["O", 0.98, 0.0855, 0.6915], ["Si", 0.1248, 0.3507, 0.4473], ["O", 0.9494, 0.1394, 0.2405], ["La", 0.0772, 0.5032, 0.821], ["O", 0.429, 0.2506, 0.4123], ["O", 0.6026, 0.2655, 0.703], ["O", 0.5769, 0.6496, 0.5829], ["O", 0.3889, 0.9327, 0.542], ["O", 0.0725, 0.0447, 0.601], ["O", 0.2435, 0.7253, 0.7834], ["O", 0.8948, 0.4508, 0.5596], ["La", 0.9107, 0.2604, 0.3251], ["Si", 0.7221, 0.847, 0.79], ["La", 0.416, 0.6825, 0.7501], ["O", 0.4095, 0.1921, 0.6347], ["O", 0.69, 0.8374, 0.7285], ["Si", 0.8278, 0.1589, 0.7879], ["O", 0.2568, 0.9688, 0.4544], ["La", 0.1497, 0.3316, 0.7096], ["Si", 0.3692, 0.351, 0.4105], ["O", 0.8451, 0.4332, 0.801], ["La", 0.2113, 0.2653, 0.5548], ["O", 0.0466, 0.01, 0.4877], ["O", 0.9888, 0.2656, 0.7882], ["O", 0.514, 0.7673, 0.6556], ["Si", 0.2509, 0.3503, 0.2988], ["O", 0.5934, 0.5474, 0.3214], ["O", 0.8853, 0.6289, 0.6558], ["La", 0.709, 0.0029, 0.669], ["O", 0.5313, 0.4318, 0.8295], ["La", 0.4887, 0.7617, 0.3858], ["O", 0.1509, 0.155, 0.8671], ["La", 0.9508, 0.638, 0.3709], ["O", 0.0271, 0.9543, 0.2483], ["La", 0.6762, 0.6465, 0.6791], ["La", 0.8998, 0.9704, 0.4108], ["O", 0.1896, 0.3835, 0.6177], ["Si", 0.5817, 0.5338, 0.546], ["La", 0.8324, 0.4215, 0.7145], ["La", 0.3042, 0.3607, 0.8504], ["O", 0.9668, 0.4338, 0.2461], ["O", 0.0804, 0.3523, 0.5054], ["O", 0.832, 0.8014, 0.8025], ["Si", 0.1663, 0.9761, 0.4998], ["O", 0.6888, 0.1067, 0.51], ["O", 0.6776, 0.2878, 0.6112], ["O", 0.0062, 0.5622, 0.4505], ["O", 0.4395, 0.126, 0.8011], ["O", 0.4811, 0.5078, 0.4251], ["O", 0.319, 0.3527, 0.3534], ["O", 0.4592, 0.5167, 0.7076], ["O", 0.6298, 0.8997, 0.5737], ["O", 0.0546, 0.894, 0.6759], ["O", 0.2386, 0.3024, 0.448], ["O", 0.0323, 0.6932, 0.8342], ["O", 0.1079, 0.806, 0.3032], ["O", 0.5177, 0.8452, 0.4854], ["La", 0.887, 0.84, 0.547], ["O", 0.0181, 0.8581, 0.3955], ["Si", 0.1331, 0.7755, 0.7875], ["Si", 0.6123, 0.0691, 0.374], ["O", 0.2507, 0.6997, 0.4881], ["O", 0.773, 0.1601, 0.7309], ["La", 0.8489, 0.3325, 0.4672], ["Si", 0.5475, 0.1934, 0.6494], ["O", 0.7273, 0.5327, 0.4115], ["O", 0.7087, 0.5319, 0.742], ["O", 0.6923, 0.5158, 0.5804], ["Si", 0.9984, 0.8076, 0.2663], ["La", 0.6335, 0.3431, 0.351], ["H", 0.96, 0.1445, 0.2039], ["H", 0.0523, 0.437, 0.2405], ["H", 0.9142, 0.3998, 0.2153], ["H", 0.9797, 0.6367, 0.2219], ["H", 0.7602, 0.2792, 0.8252], ["H", 0.1987, 0.4981, 0.919], ["H", 0.5088, 0.1061, 0.8112], ["H", 0.351, 0.0412, 0.7971]]}, "structure_after_r2scan": {"lattice_angstrom": [[11.424, 0.0, 0.0], [-5.712, 9.894, 0.0], [0.0, 0.0, 26.4]], "sites_fractional": [["W", 0.1251, 0.5899, 0.0518], ["Se", 0.792, 0.2562, 0.9883], ["Se", 0.7906, 0.257, 0.1154], ["W", 0.2913, 0.9239, 0.0511], ["Se", 0.9589, 0.5898, 0.9878], ["Se", 0.9581, 0.5904, 0.114], ["W", 0.126, 0.0907, 0.0511], ["Se", 0.7917, 0.7569, 0.9876], ["Se", 0.7926, 0.7572, 0.1147], ["W", 0.2919, 0.4234, 0.0522], ["Se", 0.9584, 0.0909, 0.9882], ["Se", 0.9581, 0.0881, 0.1144], ["W", 0.4583, 0.7569, 0.0515], ["Se", 0.1221, 0.4201, 0.9901], ["Se", 0.1251, 0.4235, 0.1157], ["W", 0.4585, 0.2574, 0.0514], ["Se", 0.1254, 0.9246, 0.9874], ["Se", 0.125, 0.9237, 0.1144], ["W", 0.6257, 0.591, 0.0514], ["Se", 0.2924, 0.2584, 0.988], ["Se", 0.2921, 0.2566, 0.1151], ["W", 0.7911, 0.9227, 0.0512], ["Se", 0.458, 0.5896, 0.9883], ["Se", 0.4594, 0.591, 0.1151], ["W", 0.6249, 0.0902, 0.0516], ["Se", 0.2915, 0.7566, 0.9882], ["Se", 0.2917, 0.7576, 0.1147], ["W", 0.7918, 0.4231, 0.0513], ["Se", 0.4587, 0.0907, 0.988], ["Se", 0.4577, 0.0902, 0.1146], ["W", 0.9587, 0.7577, 0.0509], ["Se", 0.6256, 0.4241, 0.9881], ["Se", 0.6255, 0.4243, 0.1146], ["W", 0.9568, 0.2557, 0.0525], ["Se", 0.6247, 0.9237, 0.988], ["Se", 0.6249, 0.9232, 0.1148], ["Si", 0.6568, 0.6235, 0.4344], ["Si", 0.7398, 0.4127, 0.5634], ["La", 0.7772, 0.5917, 0.8279], ["Si", 0.9969, 0.9989, 0.6548], ["O", 0.0054, 0.2666, 0.4131], ["O", 0.715, 0.0199, 0.3828], ["O", 0.2614, 0.5009, 0.7823], ["O", 0.6566, 0.1709, 0.322], ["La", 0.1112, 0.5393, 0.6053], ["La", 0.275, 0.9809, 0.6118], ["La", 0.0722, 0.0573, 0.8021], ["O", 0.2147, 0.5255, 0.4254], ["O", 0.2594, 0.2549, 0.7683], ["La", 0.488, 0.3421, 0.7478], ["O", 0.4877, 0.7243, 0.3022], ["O", 0.3783, 0.476, 0.2615], ["O", 0.2058, 0.7344, 0.3898], ["Si", 0.5257, 0.7652, 0.597], ["Si", 0.6729, 0.9752, 0.5143], ["O", 0.8601, 0.4038, 0.3726], ["O", 0.7974, 0.9585, 0.4959], ["O", 0.7004, 0.3847, 0.5036], ["O", 0.2401, 0.5269, 0.8888], ["Si", 0.1696, 0.6391, 0.4391], ["O", 0.8605, 0.7694, 0.299], ["O", 0.5873, 0.7743, 0.8165], ["O", 0.4622, 0.9558, 0.3735], ["O", 0.3839, 0.72, 0.567], ["O", 0.1626, 0.7596, 0.6472], ["O", 0.6787, 0.6423, 0.497], ["Si", 0.0407, 0.7548, 0.6807], ["O", 0.7474, 0.1969, 0.8322], ["O", 0.0554, 0.4706, 0.6848], ["O", 0.2914, 0.1197, 0.5365], ["O", 0.536, 0.0619, 0.6496], ["Si", 0.5134, 0.611, 0.2792], ["O", 0.9666, 0.7315, 0.2154], ["Si", 0.7281, 0.6255, 0.2831], ["O", 0.135, 0.4004, 0.3028], ["O", 0.2095, 0.2206, 0.276], ["O", 0.7738, 0.5155, 0.2877], ["O", 0.2018, 0.9511, 0.7904], ["O", 0.9832, 0.0856, 0.3282], ["O", 0.0433, 0.7198, 0.7402], ["La", 0.2502, 0.9597, 0.3703], ["O", 0.4552, 0.4162, 0.5345], ["O", 0.6978, 0.7697, 0.4115], ["O", 0.1003, 0.8649, 0.5377], ["O", 0.8428, 0.89, 0.635], ["Si", 0.0497, 0.1065, 0.2733], ["O", 0.6397, 0.6495, 0.2385], ["Si", 0.3893, 0.8195, 0.5199], ["La", 0.4985, 0.1723, 0.4938], ["O", 0.8185, 0.0267, 0.8017], ["O", 0.629, 0.1895, 0.4179], ["O", 0.994, 0.1019, 0.695], ["Si", 0.1365, 0.368, 0.4467], ["O", 0.9641, 0.1602, 0.239], ["La", 0.0924, 0.5207, 0.8262], ["O", 0.4421, 0.2777, 0.4107], ["O", 0.6403, 0.3198, 0.687], ["O", 0.5786, 0.6592, 0.5836], ["O", 0.3992, 0.9525, 0.5423], ["O", 0.0782, 0.0627, 0.6021], ["O", 0.2561, 0.7427, 0.7855], ["O", 0.8904, 0.443, 0.5715], ["La", 0.9088, 0.2629, 0.3257], ["Si", 0.7335, 0.862, 0.7911], ["La", 0.4277, 0.6981, 0.752], ["O", 0.4005, 0.1939, 0.6462], ["O", 0.6977, 0.8471, 0.7298], ["Si", 0.838, 0.1761, 0.7887], ["O", 0.2727, 0.9964, 0.4551], ["La", 0.169, 0.3505, 0.7106], ["Si", 0.3804, 0.3761, 0.4099], ["O", 0.8576, 0.4487, 0.8059], ["La", 0.2184, 0.2818, 0.5548], ["O", 0.0598, 0.0328, 0.4873], ["O", 0.9984, 0.2841, 0.7893], ["O", 0.5214, 0.7818, 0.6562], ["Si", 0.2567, 0.372, 0.2988], ["O", 0.597, 0.5726, 0.3231], ["O", 0.895, 0.6455, 0.6599], ["La", 0.7147, 0.0167, 0.6715], ["O", 0.5383, 0.4338, 0.8292], ["La", 0.4976, 0.7717, 0.3851], ["O", 0.1597, 0.1778, 0.8687], ["La", 0.9566, 0.649, 0.3698], ["O", 0.0415, 0.976, 0.2458], ["La", 0.6836, 0.6537, 0.6795], ["La", 0.9118, 0.9863, 0.411], ["O", 0.1985, 0.3992, 0.6179], ["Si", 0.5916, 0.5496, 0.5461], ["La", 0.8555, 0.4444, 0.7191], ["La", 0.3187, 0.3819, 0.8505], ["O", 0.9665, 0.4383, 0.2464], ["O", 0.0857, 0.3653, 0.5041], ["O", 0.845, 0.8197, 0.805], ["Si", 0.1776, 0.9964, 0.5003], ["O", 0.6955, 0.1235, 0.51], ["O", 0.6259, 0.2714, 0.5899], ["O", 0.0124, 0.5726, 0.4513], ["O", 0.4653, 0.1185, 0.7817], ["O", 0.4909, 0.5332, 0.4253], ["O", 0.326, 0.3806, 0.3538], ["O", 0.4636, 0.5239, 0.7091], ["O", 0.6406, 0.9139, 0.5738], ["O", 0.0679, 0.9126, 0.677], ["O", 0.2517, 0.3226, 0.4485], ["O", 0.0463, 0.7071, 0.8376], ["O", 0.1106, 0.8197, 0.3018], ["O", 0.5268, 0.8613, 0.4855], ["La", 0.8966, 0.8633, 0.548], ["O", 0.0269, 0.8694, 0.3963], ["Si", 0.1452, 0.7922, 0.7911], ["Si", 0.6163, 0.082, 0.3741], ["O", 0.2586, 0.7212, 0.4878], ["O", 0.7804, 0.1788, 0.7323], ["La", 0.8579, 0.3374, 0.4648], ["Si", 0.5504, 0.21, 0.6452], ["O", 0.7362, 0.555, 0.4099], ["O", 0.7181, 0.5472, 0.7454], ["O", 0.7054, 0.5336, 0.5797], ["Si", 0.0028, 0.8269, 0.2655], ["La", 0.6393, 0.3578, 0.3529], ["H", 0.9367, 0.1198, 0.2059], ["H", 0.0562, 0.4477, 0.2493], ["H", 0.933, 0.4024, 0.2131], ["H", 0.9636, 0.6467, 0.2219], ["H", 0.7684, 0.292, 0.8287], ["H", 0.2586, 0.5744, 0.9207], ["H", 0.5272, 0.1106, 0.8048], ["H", 0.3704, 0.047, 0.7895]]}, "definitions": "The barrier for holes is the channel's valence edge less the insulator's, and that for electrons is the insulator's conduction edge less the channel's. By our own rule, the glass's valence edge passes over one filled level for every 20 anions, which in oxides usually puts it 0.2 to 0.7 eV under the highest, and with nitrogen can put it further. Its conduction edge passes over up to as many empty levels that are spread over fewer than ten atoms.", "run_times": ["r²SCAN and HSE06 on the channel in our DFT code, 2 runs (3 to 12 atoms): 24 to 45 s each on 16 vCPUs (AMD EPYC, Intel Xeon).", "melt, quench and vibrations of the glass with PET-MAD, 6 runs (99 atoms): 2,179 to 2,580 s each on 4 vCPUs (AMD EPYC).", "r²SCAN relaxation of the glass in our DFT code, 6 runs (99 atoms): 121 to 336 s each on 16 vCPUs (AMD EPYC, Intel Xeon).", "levels of the glass in our DFT code, once with HSE06 and twice with dielectric-dependent PBE0, 6 runs (99 atoms): 197 to 767 s each on 16 vCPUs (AMD EPYC, Intel Xeon).", "melt and quench of the film with PET-MAD, 16 runs (133 atoms): 1,903 to 3,085 s each on 4 vCPUs (AMD EPYC).", "relaxation of the sheet on the film with PET-MAD and D3, 16 runs (169 atoms): 377 to 664 s each on 4 vCPUs (AMD EPYC).", "r²SCAN+rVV10 relaxation of the stack in our DFT code, 16 runs (169 atoms): 89 to 166 s each on 16 vCPUs (AMD EPYC, Intel Xeon)."]}